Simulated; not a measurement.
{"formula": "Ti2FeCu", "space_group": "Fm-3m", "property": "orbital make-up of the electronic states", "method": {"name": "r²SCAN, with Löwdin's projections of the states", "program": "our DFT code", "known_error": "In our tests on 61 crystals, our DFT code and VASP agreed within 0.05 eV on a centre and 1 point on a share nine times in ten, but another choice of orbitals often changes a share by 10 to 60% of itself, and typically moves a centre by 0.1 eV, or by 0.3 for an early metal's d and 0.7 for a metal's p."}, "notes": ["Our DFT code projects the states on free atoms' orbitals, made orthogonal by Löwdin's method, and our own script averages over energy, so counts and shares are approximate.", "A shell's centre is the mean energy of the middle 80% of its filled states, over all its element's atoms, and its marks are the means around their 10% and 90% points. Its count includes its share of the bonds, so a formally empty shell has one too.", "Energies are from the Fermi level, and states are counted down to −12 eV, or −17 for Ti 3d. A shell may have gaps between its marks, so its centre is a mean and needn't be a level. Weight in a distant band can pull a mark far out, and the centre too.", "Densities of states are of both spins, and are converged to about 5%, except beside narrow peaks and in dips. Those at the Fermi level are averaged over about 0.1 eV, so beside a steep edge they take in its tail.", "The rest of the states lies in shells that aren't named, such as most elements' outer s, or in no orbital, as between the atoms. Most metals' empty p shells aren't projected on, so their neighbours' counts and shares take in part of that weight.", "The remaining notes are on the crystal's structure and ground state.", "r²SCAN puts the magnetic metals Cr, Fe and Co too low in energy beside many of their compounds, so one that has been made can seem unstable, most of all where that element is among its competing phases.", "r²SCAN can give a metal moments that are too large, or that the real one lacks, and can choose the wrong order."], "caution": "The crystal's structure or ground state is in some doubt; see the notes after the results.", "values": {"filled_shells": {"Ti 3d": {"electrons_per_atom": 3.0, "centre_eV": -1.88, "lower_mark_eV": -4.1, "upper_mark_eV": -0.3}, "Fe 3d": {"electrons_per_atom": 6.9, "centre_eV": -1.91, "lower_mark_eV": -3.4, "upper_mark_eV": -0.8}, "Cu 3d": {"electrons_per_atom": 9.6, "centre_eV": -3.63, "lower_mark_eV": -4.2, "upper_mark_eV": -2.3}}, "states_at_the_fermi_level_per_eV_per_atom": 0.7, "mean_states_per_eV_per_atom_in_ranges_from_the_fermi_level": {"−1.5 to 0 eV": 1.07, "−0.3 to 0 eV": 0.84, "0 to 0.3 eV": 0.59, "0 to 1.5 eV": 0.89}, "shares_at_the_fermi_level_percent": {"Ti 3d": 58, "Fe 3d": 14, "Cu 3d": 6, "the rest": 22}, "states_at_the_fermi_level_per_eV_per_atom_of_its_element": {"Ti 3d": 0.82, "Fe 3d": 0.38, "Cu 3d": 0.17}}, "structure": {"cell": {"a": 6.056}, "sites": [["Ti", "8c", 0.25, 0.25, 0.25], ["Fe", "4a", 0, 0, 0], ["Cu", "4b", 0.5, 0.5, 0.5]], "relaxed_in": "r²SCAN", "starting_structure": "a calculated one from the Alexandria database"}, "ground_state": {"method": "r²SCAN", "program": "our DFT code", "energy_above_hull_meV_per_atom": 53, "magnetic_order": "ferrimagnetic"}, "notes_on_the_results": {"notes": ["Within 1.5 eV of the Fermi level the density of states, per eV and atom and averaged over about 0.1 eV, is highest (1.57) at −1.20 eV. It stays above half of that from −2.38 to −0.78 eV, which reaches beyond those 1.5 eV. Within 1.5 eV of the Fermi level it is lowest (0.47) at +0.35 eV.", "The remaining notes are on the crystal's structure and ground state.", "Another structure of this formula, one from the Materials Project in space group P4/mmm, lies 23 meV per atom below the crystal."]}, "run_times": {"this_property": ["Our DFT code, r²SCAN single point with density of states (4 atoms, 10×10×10 k-mesh, 19×19×19 k-mesh for the density of states, spin-polarised): 32 s on 4 vCPUs (AMD EPYC)."]}}